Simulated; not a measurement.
{"material": "amorphous SiO₂/largely crystalline HfO₂ with an oxide layer of 75% Sn and 25% Al", "family": "dipole layers between amorphous silica and largely crystalline hafnia", "design": {"dopant": "Sn", "codopant": "Al", "share": 25}, "added_cations_1e14_per_cm2": {"Al": 1.81, "Sn": 5.44}, "method": "Learned potentials made this structure. NEP89 quenched the two films, and PET-MAD relaxed them, and then, with every mass set to 25 u, melted the middle of the stack at 5000 K, held it at 3200 K for 4.5 ps, cooled it to 1400 K in 9 ps and then to 100 K, and relaxed it. r²SCAN at 500 eV (PAW, Γ point, dipole correction) then relaxed it for up to 12 steps, towards 0.12 eV/Å. Atoms tagged 0 stayed where the potentials put them, and those tagged 2 moved as one body. The undoped stacks' and crystalline oxides' values were calculated beforehand in the DFT code, with the same PAW files. A threshold shift is the vacuum step of a blank, which is the same stack with a layer of HfO₂, less this stack's.", "check_against_measurements": "This method missed its check: for six elements, differences between mean shifts were 0.32 V off, where 0.25 was allowed and predicting no change gives 0.44. That supports a large change's direction, and not its size. The other quantities are unchecked. Measured with Al alone, in other stacks: +40 mV for each 10¹⁴/cm² (Suarez-Segovia et al., IEEE Electron Device Letters), and +0.12 V for 0.56 nm of its oxide (Zheng et al., IEEE Transactions on Electron Devices, 2022). No measured shift was compared for Sn.", "limits": "There is no silicon channel, gate metal or fixed charge, and the layer was put at the interface by hand. The potentials have no explicit long-range electrostatics. PET-MAD's energies favour large dipoles more than r²SCAN's do, so it probably exaggerates differences between layers. The slab's free faces can set its gap. The melt's height is fixed by an assumed volume for each oxide, which the added thickness mostly repeats.", "note": "This is one small glass. Its step scatters from glass to glass by 0.6 to 1.2 V, depending on the layer, so only the mean of many is a prediction. A state's shares are as the DFT code divides it among the atoms, and another division would give other shares.", "zero_of_the_shifts": "The blank only adds HfO₂ to HfO₂, which should shift nothing, yet its vacuum step lies 0.26 ± 0.05 V from that of the stack with no layer, for an unknown cause. So the zero of these shifts is unsure by about that much, and those from the blank were mostly more negative than the measured ones.", "threshold_shift_of_all_cells_V": {"mean": 0.015, "standard_error": 0.067, "cells": 117, "mean_from_the_stack_with_no_layer": 0.282}, "left_out_of_the_mean_because": "the gap was under 0.2 eV", "r2SCAN": {"vacuum_step_hafnia_less_silica_eV": -4.247, "slab_gap_eV": 0.022, "highest_filled_state_shares": {"Si": 0.04, "O": 0.96, "Hf": 0.0, "Al": 0.0, "Sn": 0.0}, "lowest_empty_state_shares": {"Si": 0.03, "O": 0.59, "Hf": 0.05, "Al": 0.0, "Sn": 0.33}, "threshold_shift_V": 2.164, "largest_force_left_eV_per_angstrom": 0.065, "dopants": {"Al": {"effective_coordination_number": 3.94, "oxygen_bond_angstrom": 1.781, "share_of_its_oxygens_on_Si": 0.86, "share_of_its_oxygens_on_Hf": 0.29}, "Sn": {"effective_coordination_number": 4.66, "oxygen_bond_angstrom": 2.016, "share_of_its_oxygens_on_Si": 0.61, "share_of_its_oxygens_on_Hf": 0.35}}, "Si_O_Si_bridges": 35, "oxygens_on_one_Si": 26, "O_O_bonds": 0}, "structure_from_the_learned_potentials": {"cell_angstrom": [10.5, 10.5, 29.0], "elements": "Si Si Si O O Si O Si O O O O O Si O Si O Si O O O Si O O Si O O O O O Si Si Si O Si Si O Si O O O O Si O Si O O O O O Si Si O O O Si Si O O O Si O O Si O O O O O O O O Hf O O O Hf O O O O O O O O O O O Hf Hf O O O O Hf O Hf Hf Hf Hf Hf O O O O Hf O Hf O Hf Hf O O O O Hf O O Hf O Hf Hf Hf O O Hf Hf O Hf Hf O O O O Hf O O O O O O O O O Al O Sn O O Al O Sn O Sn O Sn O O O O Sn Sn O O O O O", "tags": "10000010011110101010001000001111110011000001101000111111111011110110100012221221221222211111122111212121121212221121112221122111221221211122122111111111111111111111111", "positions_angstrom": [[4.909, 6.293, 11.827], [4.351, 6.326, 8.79], [2.448, 8.462, 7.941], [2.838, 4.144, 6.101], [7.627, 9.33, 5.243], [5.653, 1.527, 7.69], [5.168, 0.744, 8.99], [7.677, 0.293, 5.937], [6.146, 0.677, 6.371], [9.529, 4.315, 15.885], [10.021, 7.762, 10.707], [4.101, 6.347, 10.431], [1.392, 9.03, 11.904], [7.079, 5.138, 6.043], [10.219, 0.769, 12.054], [1.261, 4.443, 6.351], [2.414, 3.958, 10.156], [0.442, 7.311, 6.291], [2.883, 0.698, 16.388], [1.574, 8.473, 6.557], [0.241, 3.421, 5.549], [9.214, 2.897, 5.866], [6.203, 5.282, 11.74], [8.537, 1.519, 5.207], [8.112, 7.9, 5.873], [5.745, 7.101, 8.631], [7.882, 7.853, 7.494], [10.353, 6.924, 7.742], [0.401, 2.494, 9.973], [1.976, 2.634, 12.336], [0.747, 8.778, 10.432], [10.231, 1.074, 10.467], [9.401, 6.274, 10.742], [10.427, 5.097, 10.258], [7.291, 6.694, 8.483], [4.309, 4.074, 6.779], [6.149, 0.969, 15.646], [8.548, 8.178, 14.762], [3.362, 9.729, 8.289], [4.557, 2.524, 7.092], [8.149, 4.062, 5.482], [8.451, 0.153, 7.355], [8.473, 1.536, 8.224], [0.365, 10.234, 9.784], [3.833, 0.104, 9.576], [7.405, 5.312, 7.635], [1.713, 8.143, 9.351], [3.285, 7.091, 7.855], [7.002, 2.208, 8.293], [9.685, 7.836, 5.439], [6.163, 6.391, 16.817], [1.057, 3.495, 13.328], [8.037, 6.431, 9.874], [9.563, 8.826, 13.696], [1.705, 3.014, 14.843], [7.044, 0.135, 14.533], [2.955, 2.684, 11.007], [8.778, 1.22, 9.774], [4.185, 9.642, 10.809], [4.376, 4.826, 8.214], [2.556, 10.071, 15.243], [8.298, 6.588, 14.876], [4.486, 2.738, 11.586], [0.875, 4.002, 9.529], [0.984, 4.418, 7.97], [2.884, 1.311, 10.137], [5.293, 7.468, 16.078], [9.368, 2.627, 7.464], [7.129, 9.0, 14.77], [7.318, 6.586, 5.309], [1.026, 5.926, 5.713], [5.529, 4.662, 5.854], [1.164, 10.044, 19.715], [3.736, 6.376, 21.971], [6.223, 1.129, 23.73], [3.736, 9.875, 21.973], [6.284, 2.876, 19.536], [6.265, 6.376, 21.773], [1.018, 6.372, 21.794], [4.998, 4.509, 20.057], [6.222, 4.627, 23.727], [3.423, 1.122, 23.791], [5.037, 1.089, 19.952], [8.663, 8.123, 23.793], [0.977, 4.622, 23.75], [6.223, 8.132, 23.723], [8.992, 2.869, 21.979], [5.202, 8.113, 20.119], [6.391, 9.856, 19.598], [3.796, 8.035, 17.508], [9.976, 6.288, 18.198], [5.167, 6.218, 18.176], [10.311, 4.641, 20.228], [6.265, 9.883, 21.769], [2.274, 6.373, 23.374], [7.816, 9.952, 18.115], [0.958, 6.235, 19.685], [8.597, 4.771, 17.715], [10.11, 1.12, 22.273], [8.965, 1.135, 18.435], [7.516, 9.874, 23.358], [6.686, 4.873, 16.468], [1.019, 9.874, 21.793], [7.499, 2.695, 17.632], [10.292, 1.218, 20.093], [2.274, 2.871, 23.373], [7.169, 3.621, 14.088], [10.107, 4.62, 22.276], [7.771, 8.098, 19.85], [7.515, 6.373, 23.36], [2.274, 9.873, 23.374], [8.992, 9.871, 21.977], [9.923, 3.149, 18.256], [2.261, 1.33, 19.46], [6.267, 2.872, 21.771], [1.005, 3.017, 19.667], [0.988, 10.289, 14.633], [7.536, 1.271, 19.859], [7.515, 2.87, 23.36], [3.423, 8.123, 23.79], [4.854, 4.625, 22.254], [3.578, 4.715, 18.394], [6.488, 6.518, 19.768], [1.02, 2.867, 21.791], [3.738, 2.874, 21.975], [9.108, 8.268, 18.279], [3.757, 0.794, 18.188], [1.934, 3.43, 17.75], [4.853, 8.127, 22.252], [4.855, 1.125, 22.253], [8.556, 0.659, 14.645], [0.979, 8.124, 23.751], [8.661, 4.62, 23.791], [5.225, 7.685, 12.553], [10.108, 8.123, 22.276], [7.484, 4.669, 19.415], [10.296, 9.925, 18.308], [0.128, 8.117, 20.033], [0.979, 1.124, 23.751], [8.665, 1.119, 23.792], [7.534, 6.808, 17.657], [8.993, 6.372, 21.981], [3.422, 4.624, 23.789], [9.332, 8.738, 16.173], [0.282, 9.858, 12.919], [2.721, 9.448, 18.685], [5.561, 3.769, 12.847], [4.64, 3.38, 14.691], [3.426, 5.384, 16.441], [9.879, 10.37, 15.47], [1.497, 5.072, 13.531], [6.149, 2.898, 16.031], [9.974, 3.376, 13.304], [8.805, 4.884, 13.901], [4.144, 5.359, 13.036], [0.488, 2.984, 16.41], [2.603, 6.669, 18.559], [10.143, 1.219, 16.603], [4.83, 2.837, 17.851], [3.501, 10.146, 13.959], [3.108, 4.768, 14.664], [4.791, 9.576, 12.621], [8.977, 5.915, 12.268], [5.066, 9.727, 17.998], [6.271, 0.283, 13.096], [2.687, 8.632, 16.008], [2.31, 4.571, 19.944]]}, "structure_after_r2SCAN": {"cell_angstrom": [10.5, 10.5, 29.0], "elements": "Si Si Si O O Si O Si O O O O O Si O Si O Si O O O Si O O Si O O O O O Si Si Si O Si Si O Si O O O O Si O Si O O O O O Si Si O O O Si Si O O O Si O O Si O O O O O O O O Hf O O O Hf O O O O O O O O O O O Hf Hf O O O O Hf O Hf Hf Hf Hf Hf O O O O Hf O Hf O Hf Hf O O O O Hf O O Hf O Hf Hf Hf O O Hf Hf O Hf Hf O O O O Hf O O O O O O O O O Al O Sn O O Al O Sn O Sn O Sn O O O O Sn Sn O O O O O", "tags": "10000010011110101010001000001111110011000001101000111111111011110110100012221221221222211111122111212121121212221121112221122111221221211122122111111111111111111111111", "positions_angstrom": [[4.909, 6.406, 11.796], [4.351, 6.326, 8.79], [2.448, 8.462, 7.941], [2.838, 4.144, 6.101], [7.627, 9.33, 5.243], [5.653, 1.527, 7.69], [5.154, 0.769, 9.006], [7.677, 0.293, 5.937], [6.146, 0.677, 6.371], [9.266, 4.506, 15.731], [9.954, 7.911, 10.602], [4.082, 6.392, 10.42], [1.322, 9.063, 11.906], [7.079, 5.138, 6.043], [10.181, 0.859, 12.026], [1.261, 4.443, 6.351], [2.362, 4.054, 10.15], [0.442, 7.311, 6.291], [2.62, 0.904, 16.27], [1.574, 8.473, 6.557], [0.241, 3.421, 5.549], [9.214, 2.897, 5.866], [6.2, 5.38, 11.741], [8.537, 1.519, 5.207], [8.112, 7.9, 5.873], [5.745, 7.101, 8.631], [7.882, 7.853, 7.494], [10.353, 6.924, 7.742], [0.344, 2.596, 9.989], [1.894, 2.67, 12.273], [0.746, 8.856, 10.392], [10.224, 1.149, 10.44], [9.405, 6.4, 10.686], [10.419, 5.199, 10.265], [7.291, 6.694, 8.483], [4.309, 4.074, 6.779], [5.957, 1.086, 15.576], [8.333, 8.322, 14.639], [3.362, 9.729, 8.289], [4.557, 2.524, 7.092], [8.149, 4.062, 5.482], [8.451, 0.153, 7.355], [8.473, 1.536, 8.224], [0.43, 10.339, 9.773], [3.781, 0.163, 9.53], [7.405, 5.312, 7.635], [1.734, 8.178, 9.371], [3.285, 7.091, 7.855], [7.002, 2.208, 8.293], [9.685, 7.836, 5.439], [5.81, 6.614, 16.643], [0.899, 3.568, 13.167], [8.007, 6.445, 9.886], [9.391, 9.006, 13.639], [1.478, 3.132, 14.724], [6.83, 0.295, 14.424], [2.857, 2.728, 10.924], [8.766, 1.22, 9.771], [4.029, 9.715, 10.8], [4.376, 4.826, 8.214], [2.338, 10.241, 15.154], [8.097, 6.737, 14.765], [4.401, 2.77, 11.456], [0.834, 4.092, 9.521], [0.984, 4.418, 7.97], [2.807, 1.384, 10.02], [4.955, 7.747, 15.969], [9.368, 2.627, 7.464], [6.92, 9.152, 14.621], [7.318, 6.586, 5.309], [1.026, 5.926, 5.713], [5.529, 4.662, 5.854], [0.795, 10.283, 19.55], [3.327, 6.614, 21.791], [5.814, 1.368, 23.55], [3.327, 10.114, 21.793], [5.933, 3.131, 19.36], [5.856, 6.615, 21.593], [0.609, 6.61, 21.614], [4.631, 4.762, 19.909], [5.813, 4.866, 23.548], [3.014, 1.361, 23.611], [4.658, 1.329, 19.849], [8.254, 8.362, 23.614], [0.568, 4.861, 23.57], [5.814, 8.371, 23.543], [8.583, 3.108, 21.799], [4.795, 8.328, 19.919], [6.038, 10.103, 19.423], [3.498, 8.277, 17.458], [9.625, 6.518, 18.022], [4.822, 6.422, 18.009], [9.923, 4.88, 20.058], [5.856, 10.121, 21.589], [1.865, 6.612, 23.194], [7.468, 10.168, 17.957], [0.587, 6.462, 19.496], [8.242, 5.011, 17.494], [9.701, 1.359, 22.094], [8.61, 1.359, 18.234], [7.106, 10.113, 23.178], [6.351, 5.106, 16.294], [0.61, 10.113, 21.613], [7.188, 2.942, 17.472], [9.891, 1.454, 19.926], [1.865, 3.11, 23.194], [6.992, 3.728, 14.015], [9.698, 4.859, 22.096], [7.386, 8.334, 19.7], [7.106, 6.612, 23.181], [1.865, 10.112, 23.194], [8.583, 10.11, 21.797], [9.589, 3.372, 18.071], [1.868, 1.56, 19.344], [5.858, 3.111, 21.591], [0.625, 3.251, 19.484], [0.796, 10.444, 14.539], [7.155, 1.502, 19.663], [7.106, 3.109, 23.18], [3.014, 8.362, 23.61], [4.445, 4.864, 22.074], [3.219, 4.913, 18.208], [6.128, 6.738, 19.589], [0.611, 3.106, 21.612], [3.329, 3.113, 21.795], [8.756, 8.491, 18.124], [3.4, 1.078, 18.083], [1.628, 3.584, 17.603], [4.444, 8.366, 22.072], [4.446, 1.364, 22.074], [8.33, 0.838, 14.514], [0.57, 8.363, 23.571], [8.252, 4.859, 23.612], [5.227, 7.809, 12.509], [9.699, 8.362, 22.096], [7.131, 4.904, 19.231], [9.94, 10.147, 18.161], [-0.255, 8.341, 19.877], [0.57, 1.363, 23.571], [8.256, 1.358, 23.612], [7.175, 7.038, 17.507], [8.584, 6.611, 21.802], [3.012, 4.863, 23.609], [9.064, 8.92, 16.065], [0.182, 9.921, 12.846], [2.392, 9.688, 18.606], [5.44, 3.816, 12.696], [4.402, 3.414, 14.51], [3.179, 5.496, 16.264], [9.652, 10.527, 15.298], [1.384, 5.138, 13.299], [5.909, 3.043, 15.825], [9.808, 3.488, 13.175], [8.611, 5.014, 13.741], [4.109, 5.493, 12.978], [0.202, 3.157, 16.219], [2.253, 6.871, 18.386], [9.88, 1.387, 16.462], [4.502, 3.042, 17.759], [3.351, 10.231, 13.925], [2.944, 4.854, 14.474], [4.647, 9.661, 12.588], [9.04, 6.163, 12.261], [4.727, 10.024, 17.868], [6.046, 0.475, 13.002], [2.381, 8.831, 15.973], [1.918, 4.805, 19.768]]}, "run_times": ["melt and quench of 2 cells with the learned potential PET-MAD, 64 runs (167 atoms): 3,048 to 6,376 s each on 4 vCPUs (AMD EPYC, Intel Xeon).", "r²SCAN relaxation, 128 runs (167 atoms): 121 to 1,069 s each on 16 vCPUs (AMD EPYC, Intel Xeon).", "HSE06 single point, 2 runs (167 atoms): 649 to 962 s each on 16 vCPUs (Intel Xeon)."]}